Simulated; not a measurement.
{"formula": "BaZrNb2O8", "space_group": "P-3m1", "property": "spin–orbit splittings at the band edges", "method": {"name": "r²SCAN with spin–orbit coupling", "program": "dft", "known_error": "In our tests on 11 semiconductors with no atom heavier than tellurium, r²SCAN's split-off energies were typically 5% under the measured ones (in Carrier and Wei, arXiv:cond-mat/0403409), while its gaps are usually too narrow, and its spin splittings have had only one test against measurement (Sakano et al., arXiv:1205.3005)."}, "notes": ["The bands, and so the gap, were made self-consistent with spin–orbit coupling, with no atom moved.", "The crystal has an inversion, which with time reversal keeps every level twofold, so no band's spins are split.", "The remaining notes are on the crystal's structure and ground state.", "In a wide-gap oxide of Ti, V, Nb, Ta, Mo or W, the gap in r²SCAN is typically 0 to 15% below the measured edge of absorption, by our tests."], "structure": {"cell": {"a": 5.902, "c": 7.245}, "sites": [["Ba", "1a", 0, 0, 0], ["Zr", "1b", 0, 0, 0.5], ["Nb", "2d", "1/3", "2/3", 0.2437], ["O", "2d", "1/3", "2/3", -0.0013], ["O", "6i", 0.1583, 0.8417, 0.319]], "relaxed_in": "r²SCAN", "starting_structure": "a calculated one from the Alexandria database"}, "values": {"r²SCAN_gap_without_the_coupling_eV": 4.58, "r²SCAN_gap_with_the_coupling_eV": 4.55, "valence_top_at": "M", "conduction_bottom_at": "Γ", "valence_spin_splitting_meV": 0, "valence_spin_splitting_coefficient_α_eV_Å": 0, "conduction_spin_splitting_meV": 0, "conduction_spin_splitting_coefficient_α_eV_Å": 0}, "ground_state": {"method": "r²SCAN", "program": "dft", "energy_above_hull_meV_per_atom": 127, "magnetic_order": "none"}, "notes_on_the_results": {"notes": ["Without the coupling, neither edge is a threefold level that lies clear of the other bands, so no split-off energy is given."]}, "run_times": {"this_property": ["r²SCAN+SOC single point with band energies (12 atoms, 4×4×4 k-mesh, with a search for the band edges over many further k-points): 10 s on 16 vCPUs (AMD EPYC)."]}}